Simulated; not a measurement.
{"formula": "Mg2HfZr2", "space_group": "I4/mmm", "property": "optical response and colour of a metal", "method": {"name": "r²SCAN", "program": "dft", "known_error": "In our tests on 21 metals, its reflectance near 633 nm missed the measured one by 4 percentage points in the median, but by 19 to 28 in copper, TiN and AuAl₂, and in an earlier test by 38 in VN."}, "notes": ["The spectrum is that of independent particles, without local fields or spin–orbit coupling. The free electrons' damping isn't calculated, but taken as 0.1 eV. The transitions between bands are smeared by 0.1 eV, and their lifetimes, which would smooth peaks and dips, are left out.", "A reflectance is a flat surface's at normal incidence, and the colour is that of its mirror reflection in daylight. They and ε are means over polarisations. The film is free-standing and has that mean ε, and the sunlight is AM1.5G. The sphere is far smaller than the wavelength, and a value for a range is a mean over photon energy. The dip is the lowest clear local minimum from 390 to 750 nm, and its place is only rough.", "The lowest plasmon is taken as the first energy at which ε₁ rises through zero with an ε₂ under 2, or under 5 if that zero is sharp. The strongest peak of energy loss can lie far higher. Over 8 eV ε₁ often grazes zero, so the plasmon can be many eV wide, and another zero could have counted. Its energy hasn't been tested against measurement."], "values": {"unscreened_plasma_energy_of_free_electrons_eV": 3.86, "least_unscreened_plasma_energy_over_polarisations_eV": 2.95, "polarisation_of_plasmon_and_onset": "across c", "lowest_plasmon_eV": 14.76, "interband_onset_eV": null, "reflectance_percent": {"450 nm": 60, "550 nm": 59, "633 nm": 63, "650 nm": 62}, "permittivity_at_633_nm": {"ε1": -6.8, "ε2": 26}, "dip_in_reflectance": {"wavelength_nm": 430, "reflectance_percent": 56}, "interband_ε2": {"0.5 eV": 53, "0.75 eV": 44, "1 eV": 52, "1.25 eV": 40, "1.5 eV": 35, "2 eV": 25, "3 eV": 15, "5 eV": 4.4}, "plasmonic_quality_−ε1/ε2_at_633_nm": 0.26, "colour_CIELAB": {"L*": 82, "a*": 1, "b*": 1, "C*": 1}, "sunlight_absorbed_by_an_opaque_piece_percent": 37, "daylight_through_a_10_nm_film_percent": 19, "width_of_hyperbolic_range_eV": 0.0, "absorption_of_a_small_sphere_in_water_um2_per_um3": {"400 to 700 nm": 14, "700 to 1350 nm": 3.9}, "mean_interband_ε2_from_800_to_2500_nm": 44}, "structure": {"cell": {"a": 3.174, "c": 22.532}, "sites": [["Mg", "4e", 0, 0, 0.2014], ["Hf", "2a", 0, 0, 0], ["Zr", "4e", 0, 0, 0.402]], "relaxed_in": "r²SCAN", "starting_structure": "a calculated one from the Alexandria database"}, "ground_state": {"method": "r²SCAN", "program": "dft", "energy_above_hull_meV_per_atom": 0, "magnetic_order": "none"}, "notes_on_the_results": {"notes": ["The free electrons' plasma energy is 3.86 eV (4.2 across c and 2.9 along c). The plasmon is given for light polarised across c, where the crystal conducts best. That polarisation's ε₁ first rises through zero at 0.85 eV, but with an ε₂ of 49 that is too damped to count as a plasmon. The lowest zero that is sharp, or has little loss, is the plasmon at 14.76 eV.", "Up to 8 eV, the mean ε₂ of the transitions between bands has local peaks of 52 at 0.5 eV and 52 at 1.0 eV. For light polarised across c, the ε₂ of the transitions between bands is already over 1 at 0.3 eV, the lowest energy that is looked at, so no onset is given. A clear window, in which it stays under 1 just above the plasmon, is looked for only where the plasmon lies under 5 eV.", "At 633 nm, depending on the polarisation, it reflects 60% across c and 67% along c, a contrast of 7 points.", "The absorption of a small sphere of it in water has no strong, clear peak between 0.5 and 5 eV, but rises to 122 μm² per μm³ by 5 eV. The sphere's plasmon needs ε₁ near −3.5 and a small ε₂.", "From 1.01 eV to 1.53 eV, ε₁ is negative for one polarisation and positive for another, and that is the widest of several such stretches. But to count as hyperbolic it has to be larger in size than ε₂ in both, and no such range is 0.05 eV wide. Within that stretch it comes nearest at 1.16 eV, where ε is −12 + 46i across c and 13 + 51i along c."]}, "run_times": {"this_property": ["r²SCAN single point with independent-particle optics (5 atoms, 512 k-points, 48 empty bands, k·p interpolation between the k-points): 6.1 min on 4 vCPUs (AMD EPYC)."]}}